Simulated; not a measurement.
{"formula": "Zn2Ga2O5", "space_group": "R3m", "property": "Seebeck coefficient against doping and temperature", "of": {"carriers": "holes"}, "method": {"name": "Boltzmann equation at a constant relaxation time, on r²SCAN's bands with spin–orbit coupling", "program": "The DFT code and BoltzTraP2 26.3.1", "known_error": "In our only tests with gaps over 1 eV in r²SCAN, on three oxides and TiCoSb, whose gaps reach 2.2 eV, it fell short of all 14 measured coefficients, typically by a third. Our checks add no k-points between the lines that a note describes, so a value can occasionally be off by several times what they show, above all where many bands cross near an edge, as in a supercell."}, "notes": ["Each mass is that of one parabolic band with as many holes and the same conductivity or Seebeck coefficient.", "While one sign of carrier conducts, the coefficient depends on how the relaxation time changes with energy, and not on its length. The second set of values has scattering in proportion to the density of states, which in doped crystals missed measurements by more, nearly always falling short, and sometimes had the wrong sign.", "Doping only moves the Fermi level in the static crystal's bands, which is crude at 10²¹ per cm³. Phonon drag and polarons are left out, and whether the crystal can be so doped or so heated isn't calculated.", "The remaining notes are on the crystal's structure and ground state.", "The gap of an oxide of Zn, Cd, In or tetravalent Sn in r²SCAN is often half the real one."], "caution": "Some of these results are doubtful; see the notes after them.", "structure": {"cell": {"a": 3.176, "c": 33.635}, "sites": [["Zn", "3a", 0, 0, 0], ["Zn", "3a", 0, 0, 0.1598], ["Ga", "3a", 0, 0, 0.4133], ["Ga", "3a", 0, 0, 0.5798], ["O", "3a", 0, 0, 0.08], ["O", "3a", 0, 0, 0.2183], ["O", "3a", 0, 0, 0.3538], ["O", "3a", 0, 0, 0.4728], ["O", "3a", 0, 0, 0.9415]], "relaxed_in": "r²SCAN", "starting_structure": "a calculated one from the Alexandria database"}, "values": {"net_doping_per_cm3": [1e+18, 1e+19, 1e+20, 1e+21], "seebeck_coefficient_microvolt_per_K": {"300 K": [703, 505, 310, 131], "600 K": [779, 581, 383, 188], "900 K": [815, 617, 419, 221]}, "seebeck_coefficient_with_scattering_by_density_of_states_microvolt_per_K": {"300 K": [656, 458, 266, 116], "600 K": [754, 556, 359, 172], "900 K": [784, 596, 398, 202]}, "seebeck_coefficient_by_axis_microvolt_per_K": {"a": {"300 K": [703, 505, 310, 130], "600 K": [779, 580, 382, 187], "900 K": [814, 616, 417, 220]}, "c": {"300 K": [800, 602, 404, 222], "600 K": [926, 728, 529, 326], "900 K": [1005, 814, 615, 412]}}, "conductivity_over_relaxation_time_1e18_per_ohm_m_s": {"300 K": [0.011, 0.11, 1.1, 11], "600 K": [0.011, 0.11, 1.1, 11], "900 K": [0.011, 0.11, 1.1, 10]}, "conductivity_over_relaxation_time_by_axis_1e18_per_ohm_m_s": {"a": {"300 K": [0.016, 0.16, 1.6, 16], "600 K": [0.016, 0.16, 1.6, 16], "900 K": [0.016, 0.16, 1.6, 16]}, "c": {"300 K": [3.7e-05, 0.00037, 0.0039, 0.058], "600 K": [9.7e-05, 0.00097, 0.0099, 0.13], "900 K": [0.00021, 0.0021, 0.022, 0.26]}}, "undoped_seebeck_coefficient_microvolt_per_K": {"900 K": -762}, "undoped_seebeck_coefficient_with_scattering_by_density_of_states_microvolt_per_K": {"900 K": -914}, "undoped_seebeck_coefficient_by_axis_microvolt_per_K": {"a": {"900 K": -677}, "c": {"900 K": -964}}, "undoped_conductivity_over_relaxation_time_1e18_per_ohm_m_s": {"900 K": 0.00029}, "undoped_conductivity_over_relaxation_time_by_axis_1e18_per_ohm_m_s": {"a": {"900 K": 0.0003}, "c": {"900 K": 0.00025}}, "undoped_carriers_of_each_sign_per_cm3": {"900 K": 2500000000000000.0}, "fermi_level_below_the_valence_band_top_eV": {"300 K": [-0.15, -0.09, -0.02, 0.06], "600 K": [-0.34, -0.23, -0.1, 0.04], "900 K": [-0.56, -0.38, -0.2, 0.0]}, "conductivity_mass_in_electron_masses": {"300 K": [2.6, 2.6, 2.6, 2.6], "600 K": [2.6, 2.6, 2.6, 2.6], "900 K": [2.7, 2.7, 2.7, 2.7]}, "seebeck_mass_in_electron_masses": {"300 K": [5.1, 5.1, 5.1, 5.0], "600 K": [4.6, 4.6, 4.5, 4.3], "900 K": [4.0, 4.0, 4.0, 3.8]}, "highest_power_factor_over_relaxation_time_1e10_W_per_m_K2_s": {"300 K": 19, "600 K": 38, "900 K": 51}, "doping_at_that_power_factor_per_cm3": {"300 K": 8e+20, "600 K": 1e+21, "900 K": 1e+21}, "seebeck_coefficient_at_that_power_factor_microvolt_per_K": {"300 K": 145, "600 K": 188, "900 K": 221}, "gap_of_these_bands_eV": 1.71}, "ground_state": {"method": "r²SCAN", "program": "dft", "energy_above_hull_meV_per_atom": 89, "magnetic_order": "none"}, "notes_on_the_results": {"notes": ["The bands have a gap of 1.71 eV, against a gap of 1.73 eV without spin–orbit coupling.", "Within 0.3 eV of their top, the valence bands have maxima at Γ (one valley), at the zone-boundary point k = (0, 0, 1.5) (one valley, 0.01 eV lower), at the zone-boundary point k = (0, 0, 1.5) (one valley, 0.04 eV lower) and at Γ (one valley, 0.05 eV lower). Here k is in the reciprocal axes of the conventional cell. Valleys with a barrier of under 15 meV between them count as one. Where two bands cross, the interpolation can make the crossing look like a valley.", "The sums count the calculated bands' states within 1.2 eV of the band edges, with BoltzTraP2's limit on the Fermi function's argument (fd._FD_XMAX) set to 60. For the second set, our script finds the mean squared velocity at each energy in bins of 0.005 meV, on up to eight randomly shifted k-meshes.", "BoltzTraP2 interpolated the bands from 270 k-points that symmetry leaves distinct, and misses further points near the edges by about 1 meV. The crystal's lattice planes lie up to 11.2 Å apart, so each k-point near a band edge was put on a line of 12 across the zone, at right angles to those planes. As a check, the sums were repeated with lines of half as many, and with a Fourier series that is smoother from one line to the next, each time with other random shifts. That changes the given tables of Seebeck coefficients and conductivities by 1% or less, with a coefficient's size taken as at least 86 μV/K and at most 500.", "The undoped values hang on the gap, and the coefficient above all on the assumption that electrons and holes have the same relaxation time. At 900 K they hold only for a perfect crystal, since a real one's defects can outnumber so few carriers. At 300 and 600 K so few carriers cross the gap that they aren't given.", "The values without an axis are for grains of all orientations side by side. It can conduct under 5% as well along c as it does at best, so the coefficient there is of little use.", "The highest power factor is sought among the dopings of 10¹⁷ to 10²¹ per cm³ that give the coefficient the carriers' own sign, and leave the Fermi level within 0.5 eV of the gap. At 600 and 900 K it is still rising at one of those limits."]}, "run_times": {"this_property": ["r²SCAN+SOC single point with band energies, 2 runs (9 atoms, 98 k-points): 8 s (bands at 49 k-points) and 11 s (bands at 36 k-points) on 16 vCPUs (AMD EPYC).", "r²SCAN+SOC single point with band energies (9 atoms, 98 k-points, bands at 22 k-points): 15 s on 4 vCPUs (AMD EPYC).", "r²SCAN+SOC single point with band energies (9 atoms, 98 k-points, bands at 189 k-points): 99 s on 4 vCPUs (Intel Xeon).", "BoltzTraP2, band interpolation and Boltzmann transport, 3 runs (9 atoms, 14 bands): from 32 s to 33 s (both of those: 270 irreducible k-points) on 4 vCPUs (AMD EPYC), summing to 98 s.", "BoltzTraP2, band interpolation and search for valleys (9 atoms, 14 bands, 87 irreducible k-points): 6 s on 4 vCPUs (Intel Xeon).", "Together these used 20 vCPU-minutes."]}}